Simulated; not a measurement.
{"formula": "Ca8ZnGa2", "space_group": "C2/m", "property": "electric field gradients and quadrupole couplings", "method": {"name": "r²SCAN", "program": "dft", "known_error": "In our tests on 74 crystals, 83 quadrupole couplings of various elements lay typically 10% from the measured ones, and within 25% four times in five, though small ones can be far off."}, "notes": ["The gradients are for atoms at rest. Vzz is the tensor's principal value of largest size. A coupling is the size of eQVzz/h, for the isotope's tabulated quadrupole moment Q (Stone, IAEA, INDC(NDS)-0833, 2021). A site's number counts its element's sites in the structure's order."], "caution": "Some of these results are doubtful; see the notes after them.", "values": {"sites": {"Ca1": {"Vzz_1e21_V_per_m2": 1.99, "asymmetry": 0.41, "isotope": "43Ca", "quadrupole_coupling_size_MHz": 1.97, "highest_NQR_line_MHz": 0.414}, "Ca2": {"Vzz_1e21_V_per_m2": -0.64, "asymmetry": 0.19, "isotope": "43Ca", "quadrupole_coupling_size_MHz": 0.634, "highest_NQR_line_MHz": 0.135}, "Ca3": {"Vzz_1e21_V_per_m2": -0.97, "asymmetry": 0.8, "isotope": "43Ca", "quadrupole_coupling_size_MHz": 0.954, "highest_NQR_line_MHz": 0.19}, "Ca4": {"Vzz_1e21_V_per_m2": 1.94, "asymmetry": 0.82, "isotope": "43Ca", "quadrupole_coupling_size_MHz": 1.91, "highest_NQR_line_MHz": 0.38}, "Zn": {"Vzz_1e21_V_per_m2": 1.77, "asymmetry": 0.76, "isotope": "67Zn", "quadrupole_coupling_size_MHz": 5.23, "highest_NQR_line_MHz": 1.44}, "Ga": {"Vzz_1e21_V_per_m2": -4.3, "asymmetry": 0.75, "Vzz_axis": "along b", "isotope": "69Ga", "quadrupole_coupling_size_MHz": 17.8, "highest_NQR_line_MHz": 9.68}}}, "structure": {"cell": {"a": 18.751, "b": 5.241, "c": 7.377, "beta": 109.3}, "sites": [["Ca", "4i", 0.0977, 0, 0.4504], ["Ca", "4i", 0.1687, 0, 0.9599], ["Ca", "4i", 0.297, 0, 0.6907], ["Ca", "4i", 0.4687, 0, 0.2101], ["Zn", "2a", 0, 0, 0], ["Ga", "4i", 0.3182, 0, 0.2985]], "relaxed_in": "r²SCAN", "starting_structure": "a calculated one from the Alexandria database"}, "ground_state": {"method": "r²SCAN", "program": "dft", "energy_above_hull_meV_per_atom": 9, "magnetic_order": "none"}, "notes_on_the_results": {"notes": ["By Löwdin's projections, Ga's p orbital along the axis of Vzz holds 1.10 electrons, and the two across it 1.01 each on average. These counts move charge from anions to cations, so they compare only between sites with like neighbours, and to about 0.03 electron. In our tests an imbalance of under 0.2 electron followed the gradient poorly.", "At Ca1, Ca2, Ca3, Ca4 and Zn, a coarser mesh of k-points may change the gradient by up to a quarter, or by 0.04 × 10²¹ V/m² where it is small.", "Where the asymmetry is near 1, Vzz's sign and axis say little."]}, "run_times": {"this_property": ["r²SCAN single point with electric field gradients, 2 runs (11 atoms): 14 s (315 k-points) and 20 s (576 k-points) on 16 vCPUs (AMD EPYC).", "r²SCAN single point (11 atoms, 315 k-points): 19 s on 16 vCPUs (AMD EPYC).", "Together these used 14 vCPU-minutes."]}}